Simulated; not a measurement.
{"formula": "CrSbS3", "space_group": "Pnma", "property": "phonon spectrum", "method": {"name": "harmonic phonons by finite displacements in r²SCAN+rVV10", "program": "The DFT code for the forces and phonopy 4.13 for the interpolation, with our own scripts for the force constants and sums", "known_error": "In our tests of r²SCAN on magnetic insulators, mostly with a U, the highest optical frequency at Γ, without any longitudinal shift, was typically 1% from the measured one and at worst 35% (17 crystals), and the entropy, which lacks the spins' part, up to 22% too low (4)."}, "notes": ["The force constants are from frozen waves at 12 distinct wavevectors, on a superlattice that is at least 14 Å across.", "The LO–TO splitting is from Born charges and ε∞ found by perturbation theory with PBEsol+U, on the crystal as relaxed in PBEsol+U, with a U of 2.8 eV on Cr, so the longitudinal modes and the highest frequency are less sure than the rest.", "The optical frequencies at Γ are without the shift of the longitudinal modes.", "The sums over the modes are given whether or not the crystal survives to each temperature, and leave out anharmonicity, thermal expansion and the spins' part.", "An instability between the calculated wavevectors could be missed, as could a weak one to a uniform strain.", "The Debye temperature is that of a Debye spectrum with the same mean frequency, and can lie far from the usual one, which rests on the sound waves.", "The dispersion's lines are in the reciprocal axes of the conventional cell, and run from Γ up to the wave that doubles the primitive cell. A point with * is interpolated, which is least sure for the lowest branches, and can make a real mode imaginary. At ζ = 0 the longitudinal modes have their shift for that direction.", "Wavevectors q are in the reciprocal axes of the conventional cell.", "The values leave out spin–orbit coupling.", "The remaining notes are on the crystal's structure and ground state.", "Without a U, the gap in r²SCAN+rVV10 of a compound with moments on an open d shell can be several times too narrow.", "r²SCAN+rVV10 can choose the wrong magnetic order, or give one to a crystal that really has none."], "structure": {"cell": {"a": 8.773, "b": 3.632, "c": 12.758}, "sites": [["Cr", "4c", 0.157, 0.25, 0.0451], ["Sb", "4c", 0.0262, 0.25, 0.6623], ["S", "4c", 0.1719, 0.25, 0.4884], ["S", "4c", 0.2881, 0.25, 0.2122], ["S", "4c", 0.4997, 0.25, 0.606]], "relaxed_in": "r²SCAN+rVV10", "starting_structure": "a calculated one from the Materials Project"}, "values": {"has_imaginary_modes": false, "highest_frequency_cm-1": 364, "optical_frequencies_at_gamma_cm-1": [48, 51, 56, 58, 59, 65, 69, 80, 83, 96, 98, 98, 110, 122, 137, 142, 146, 149, 155, 204, 219, 219, 219, 235, 244, 248, 255, 261, 262, 266, 267, 268, 269, 270, 270, 275, 276, 291, 291, 292, 293, 298, 301, 303, 305, 308, 318, 322, 323, 323, 327, 332, 332, 339, 350, 355, 360], "highest_longitudinal_frequency_at_gamma_cm-1": 362, "frequencies_at_zone_boundary_cm-1": {"q = (0, 0, 1/2)": [31, 31, 33, 33, 47, 47, 63, 63, 76, 76, 83, 83, 97, 97, 113, 113, 130, 130, 144, 144, 156, 156, 210, 210, 219, 219, 246, 246, 249, 249, 260, 260, 264, 264, 268, 268, 269, 269, 277, 277, 292, 292, 294, 294, 300, 300, 308, 308, 311, 311, 321, 321, 324, 324, 339, 339, 342, 342, 364, 364], "q = (1/2, 0, 0)": [40, 40, 52, 52, 53, 53, 57, 57, 69, 69, 85, 85, 90, 90, 100, 100, 128, 128, 131, 131, 149, 149, 208, 208, 231, 231, 244, 244, 252, 252, 257, 257, 264, 264, 268, 268, 269, 269, 287, 287, 290, 290, 294, 294, 304, 304, 304, 304, 312, 312, 318, 318, 332, 332, 333, 333, 350, 350, 359, 359], "q = (1/2, 0, 1/2)": [40, 40, 48, 48, 55, 55, 55, 55, 77, 77, 83, 83, 94, 94, 101, 101, 126, 126, 131, 131, 148, 148, 209, 209, 231, 231, 244, 244, 251, 251, 255, 255, 266, 266, 267, 267, 272, 272, 288, 288, 290, 290, 291, 291, 303, 303, 304, 304, 313, 313, 321, 321, 331, 331, 339, 339, 341, 341, 362, 362], "q = (0, 1/2, 1/2)": [51, 51, 54, 54, 89, 89, 94, 94, 109, 109, 119, 119, 142, 142, 155, 155, 183, 183, 188, 188, 221, 221, 226, 226, 231, 231, 231, 231, 243, 243, 249, 249, 260, 260, 264, 264, 276, 276, 281, 281, 282, 282, 290, 290, 295, 295, 297, 297, 308, 308, 310, 310, 312, 312, 316, 316, 334, 334, 340, 340], "q = (0, 1/2, 0)": [51, 51, 53, 53, 90, 90, 94, 94, 109, 109, 119, 119, 136, 136, 157, 157, 181, 181, 190, 190, 223, 223, 224, 224, 227, 227, 233, 233, 241, 241, 259, 259, 260, 260, 261, 261, 275, 275, 279, 279, 284, 284, 290, 290, 293, 293, 299, 299, 305, 305, 311, 311, 314, 314, 317, 317, 331, 331, 341, 341], "q = (1/2, 1/2, 0)": [52, 52, 52, 52, 92, 92, 92, 92, 116, 116, 116, 116, 145, 145, 145, 145, 180, 180, 180, 180, 222, 222, 222, 222, 239, 239, 239, 239, 248, 248, 248, 248, 265, 265, 265, 265, 277, 277, 277, 277, 283, 283, 283, 283, 296, 296, 296, 296, 310, 310, 310, 310, 314, 314, 314, 314, 336, 336, 336, 336], "q = (1/2, 1/2, 1/2)": [52, 52, 52, 52, 92, 92, 92, 92, 116, 116, 116, 116, 145, 145, 145, 145, 181, 181, 181, 181, 221, 221, 221, 221, 239, 239, 239, 239, 248, 248, 248, 248, 263, 263, 263, 263, 277, 277, 277, 277, 285, 285, 285, 285, 299, 299, 299, 299, 308, 308, 308, 308, 315, 315, 315, 315, 337, 337, 337, 337]}, "dispersion_cm-1": {"(ζ, 0, 0)": {"ζ = 0": [0, 0, 0, 48, 51, 56, 58, 59, 65, 69, 80, 83, 96, 98, 98, 113, 122, 137, 142, 146, 152, 155, 204, 219, 219, 219, 235, 245, 248, 255, 261, 264, 266, 267, 268, 269, 270, 270, 276, 288, 291, 291, 292, 293, 298, 301, 303, 305, 308, 318, 323, 323, 327, 332, 332, 336, 343, 350, 355, 361], "ζ = 1/4*": [24, 31, 36, 48, 49, 52, 59, 63, 65, 75, 77, 80, 97, 99, 102, 104, 119, 133, 136, 139, 151, 152, 206, 215, 224, 225, 239, 244, 247, 254, 260, 264, 266, 266, 267, 268, 269, 270, 283, 288, 288, 291, 291, 294, 301, 303, 304, 305, 308, 316, 319, 325, 327, 327, 336, 336, 346, 349, 358, 361], "ζ = 1/2": [40, 40, 52, 52, 53, 53, 57, 57, 69, 69, 85, 85, 90, 90, 100, 100, 128, 128, 131, 131, 149, 149, 208, 208, 231, 231, 244, 244, 252, 252, 257, 257, 264, 264, 268, 268, 269, 269, 287, 287, 290, 290, 294, 294, 304, 304, 304, 304, 312, 312, 318, 318, 332, 332, 333, 333, 350, 350, 359, 359]}, "(0, ζ, 0)": {"ζ = 0": [0, 0, 0, 48, 51, 56, 58, 59, 65, 69, 80, 83, 96, 98, 108, 110, 122, 137, 142, 146, 149, 155, 204, 219, 219, 235, 237, 245, 248, 255, 261, 262, 266, 268, 269, 270, 270, 275, 276, 278, 291, 291, 292, 293, 298, 303, 305, 308, 318, 322, 323, 323, 327, 328, 332, 332, 339, 350, 355, 360], "ζ = 1/4": [40, 44, 61, 61, 71, 76, 79, 81, 95, 101, 103, 104, 105, 121, 131, 136, 149, 149, 157, 159, 186, 187, 203, 208, 240, 242, 247, 247, 250, 256, 257, 259, 262, 263, 264, 267, 271, 273, 278, 285, 292, 293, 294, 296, 299, 300, 304, 306, 308, 309, 310, 310, 316, 316, 324, 330, 331, 339, 343, 352], "ζ = 1/2": [51, 51, 53, 53, 90, 90, 94, 94, 109, 109, 119, 119, 136, 136, 157, 157, 181, 181, 190, 190, 223, 223, 224, 224, 227, 227, 233, 233, 241, 241, 259, 259, 260, 260, 261, 261, 275, 275, 279, 279, 284, 284, 290, 290, 293, 293, 299, 299, 305, 305, 311, 311, 314, 314, 317, 317, 331, 331, 341, 341]}, "(0, 0, ζ)": {"ζ = 0": [0, 0, 0, 48, 53, 56, 59, 65, 69, 80, 83, 96, 98, 98, 105, 110, 122, 137, 142, 146, 149, 161, 204, 219, 219, 219, 235, 245, 248, 255, 262, 262, 267, 268, 268, 269, 270, 270, 275, 280, 291, 291, 292, 293, 298, 301, 303, 305, 308, 318, 322, 323, 325, 327, 332, 337, 339, 350, 360, 362], "ζ = 1/4*": [16, 17, 26, 43, 47, 55, 61, 65, 73, 79, 81, 90, 96, 98, 108, 115, 123, 135, 142, 145, 151, 159, 206, 216, 219, 219, 240, 245, 248, 254, 261, 262, 264, 267, 267, 268, 270, 270, 276, 279, 292, 292, 293, 293, 298, 301, 305, 306, 309, 316, 321, 323, 325, 325, 335, 339, 339, 347, 363, 363], "ζ = 1/2": [31, 31, 33, 33, 47, 47, 63, 63, 76, 76, 83, 83, 97, 97, 113, 113, 130, 130, 144, 144, 156, 156, 210, 210, 219, 219, 246, 246, 249, 249, 260, 260, 264, 264, 268, 268, 269, 269, 277, 277, 292, 292, 294, 294, 300, 300, 308, 308, 311, 311, 321, 321, 324, 324, 339, 339, 342, 342, 364, 364]}}, "density_of_states": {"bin_width_cm-1": 20, "percent_of_modes": [0, 1, 6, 5, 6, 5, 4, 5, 2, 2, 4, 4, 10, 10, 13, 12, 8, 3, 0]}, "mean_frequency_cm-1": 220, "mean_frequency_by_element_cm-1": {"Cr": 232, "Sb": 107, "S": 254}, "debye_temperature_of_the_mean_frequency_K": 422, "widest_gap_cm-1": 0, "zero_point_energy_meV_per_atom": 40.9, "vibrational_free_energy_meV_per_atom": {"50 K": 40, "100 K": 38, "200 K": 23, "298 K": -2, "600 K": -119, "1000 K": -332}, "vibrational_entropy_J_per_K_mol_atoms": {"50 K": 2.8, "100 K": 8.5, "200 K": 19.8, "298 K": 28.3, "600 K": 44.7, "1000 K": 57.2}, "isochoric_heat_capacity_J_per_K_mol_atoms": {"50 K": 5.0, "100 K": 12.1, "200 K": 19.9, "298 K": 22.4, "600 K": 24.3, "1000 K": 24.7}, "isochoric_specific_heat_at_298_K_J_per_g_K": 0.415, "mean_on_site_force_constant_N_per_m": {"Cr": 188, "Sb": 122, "S": 131}, "rms_displacement_along_one_axis_at_298_K_Å": {"Cr": 0.081, "Sb": 0.112, "S": 0.091}, "rms_displacement_along_one_axis_at_0_K_Å": {"Cr": 0.042, "Sb": 0.042, "S": 0.05}, "rms_displacement_by_axis_at_298_K_Å": {"Cr": {"a": 0.082, "b": 0.075, "c": 0.085}, "Sb": {"a": 0.103, "b": 0.088, "c": 0.138}, "S": {"a": 0.095, "b": 0.085, "c": 0.091}}}, "ground_state": {"method": "r²SCAN+rVV10", "program": "dft", "energy_above_hull_meV_per_atom": 0, "magnetic_order": "ferromagnetic"}, "notes_on_the_results": {"notes": ["The zone's boundary is listed only where a wave doubles the cell. The softest mode there has 50% of its kinetic energy on Sb, 32% on S and 17% on Cr, and moves the atoms mostly along b.", "The spectrum has no gap wider than 6 cm⁻¹.", "The forces are those of its calculated ferromagnetic order at 0 K."]}, "run_times": {"this_property": ["r²SCAN+rVV10 single point, 83 runs (spin-polarised): from 17 s (20 atoms, 64 k-points) to 3.0 min (40 atoms, 32 k-points) on 16 vCPUs, summing to 1.7 h.", "r²SCAN+rVV10 single point, 32 runs (80 atoms, 16 k-points, spin-polarised): 69 s to 5.0 min each on 16 vCPUs, summing to 87 min.", "PBEsol+U single point (20 atoms, 30 k-points, spin-polarised): 16 s on 4 vCPUs (AMD EPYC).", "PBEsol+U single point (20 atoms, 128 k-points, spin-polarised): 19 s on 16 vCPUs (AMD EPYC).", "PBEsol+U relaxation, 2 runs (20 atoms, spin-polarised): 14 s (96 k-points, 2 steps) and 21 s (48 k-points, 9 steps) on 16 vCPUs (AMD EPYC).", "PBEsol+U single point with band energies, 2 runs (20 atoms, 96 k-points, spin-polarised): 15 s (bands at 22 k-points) and 42 s (bands at 97 k-points) on 16 vCPUs (AMD EPYC).", "PBEsol+U DFPT permittivity and Born charges with their ground state (20 atoms, 60 k-points, 864-point k-mesh for the field's response in a reduced basis, spin-polarised): 7.2 min on 32 vCPUs (AMD EPYC).", "phonopy, phonon spectrum and thermal properties from given force constants (20 atoms): 7 s on 4 vCPUs (Intel Xeon).", "phonopy, phonon density of states from given force constants (20 atoms): 2 s on 4 vCPUs (Intel Xeon).", "phonopy, phonon dispersion from given force constants (20 atoms): 2 s on 4 vCPUs (Intel Xeon).", "Together these used 54 vCPU-hours."]}}